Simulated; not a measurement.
{"formula": "Rb3Sr2BiO6", "space_group": "C2/m", "property": "relaxed structure and formation energy", "method": {"name": "r²SCAN", "program": "dft", "known_error": "On oxides and halides in our tests, it missed measured formation enthalpies by 0.07 eV per atom and volumes by 1% on average. Its competing phases and elements may have used any of our builds. Put on one zero, their energies agreed within 0.13 meV per atom in nine of ten, but about one magnetic run in fifty ended in another state."}, "notes": ["A learned potential took the relaxation's first steps, and DFT finished it. No distortion of lower symmetry was looked for, except any that an order of spins or orbitals brings, so the crystal may be unstable against one.", "The values with spin–orbit coupling rest on a further run, with no atom moved. All the others leave it out. In our tests on four compounds of Pb, formation energies lay 0.12 eV per atom below measured enthalpies on average without the coupling, and 0.03 below with it.", "The hull is built from a list of measured and predicted phases of these elements, in the same method. Most of those were relaxed by a learned potential and then loosely by DFT, which in a few left the potential's cell as it was.", "Without spin–orbit coupling, which lowers free atoms of Tl, Pb, Bi and Po, the cohesive energy is too high.", "A label such as Rb1 counts that element's sites, in the structure's order.", "The formation energy is relative to bcc Rb, fcc Sr (ferromagnetic in r²SCAN, unlike the real metal; the moments lower that metal by about 8 meV per Sr atom), rhombohedral Bi and O₂ molecules.", "Our list of phases has no other structure of this formula, so none was compared.", "The gap in r²SCAN is typically 20 to 30% too narrow, by our tests."], "values": {"formation_energy_eV_per_atom": -1.947, "energy_above_hull_meV_per_atom": 0, "cohesive_energy_eV_per_atom": 4.04, "band_gap_eV": 2.03, "gap_is_direct": false, "least_direct_gap_eV": 2.05, "density_g_per_cm3": 5.54, "volume_Å3_per_atom": 18.39, "magnetic_order": "none", "formation_energy_with_spin_orbit_eV_per_atom": -1.909, "band_gap_with_spin_orbit_eV": 2.06, "least_direct_gap_with_spin_orbit_eV": 2.08, "dimensions_of_bonding": 3, "is_polar": false, "nearest_neighbours_Å": {"Bi–O": 2.17, "Sr–O": 2.54, "Rb–O": 2.84}, "neighbours": {"Rb1": "6 O (4 at 2.84 and 2 at 3.13 Å)", "Rb2": "6 O (4 at 2.84 and 2 at 3.11 Å)", "Sr": "6 O (4 at 2.54 and 2 at 2.55 Å) [SrO₆ octahedron, angles 72 to 100°]", "Bi": "6 O at 2.17 Å [BiO₆ octahedron]", "O1": "1 Bi at 2.17 Å, 2 Sr at 2.55 Å and 3 Rb (2 at 2.84 and 1 at 3.13 Å)", "O2": "1 Bi at 2.17 Å, 2 Sr at 2.54 Å and 3 Rb (2 at 2.84 and 1 at 3.11 Å)"}, "shortest_distances_of_other_pairs_Å": {"Rb–Rb": 3.59, "Sr–Sr": 3.61, "Sr–Bi": 3.62, "Rb–Sr": 3.85, "Rb–Bi": 3.86}, "lowest_mixture_of_other_formulas": [{"formula": "Rb3BiO4", "space_group": "P-1", "share_of_atoms": 0.667, "formation_energy_eV_per_atom": -1.397, "structure_is_by_analogy": true}, {"formula": "SrO", "space_group": "Fm-3m", "share_of_atoms": 0.333, "formation_energy_eV_per_atom": -2.976, "structure_is_from": "the Materials Project"}], "energy_above_that_mixture_meV_per_atom": -24}, "structure": {"cell": {"a": 6.271, "b": 10.845, "c": 6.818, "beta": 107.88}, "sites": [["Rb", "2a", 0, 0, 0], ["Rb", "4g", 0, 0.3309, 0], ["Sr", "4h", 0, 0.1665, 0.5], ["Bi", "2d", 0, 0.5, 0.5], ["O", "4i", 0.2743, 0, 0.6864], ["O", "8j", 0.206, 0.3557, 0.6842]], "relaxed_in": "r²SCAN", "before_relaxation": {"source": "a guess, made by putting other elements into a known structure and scaling its cell", "space_group": "C2/m", "cell": {"a": 6.392, "b": 11.069, "c": 6.769, "beta": 108.6}, "sites": [["Rb", "2a", 0, 0, 0], ["Rb", "4g", 0, 0.3375, 0], ["Sr", "4h", 0, 0.1669, 0.5], ["Bi", "2d", 0, 0.5, 0.5], ["O", "4i", 0.2856, 0, 0.6861], ["O", "8j", 0.2017, 0.3614, 0.6889]]}}, "notes_on_the_results": {"notes": ["Through its 6 O, Sr shares edges with 3 Sr and 3 Bi. Through its 6 O, Bi shares edges with 6 Sr. That count leaves out Rb.", "No moments survive from a start with parallel spins.", "The band gap is indirect, from a point near k = (0.18, 1, 0.27) to Γ. The least direct gap lies at Γ. Here k is in the reciprocal axes of the conventional cell."]}, "run_times": {"relaxation_and_ground_state": ["The learned potential PET-MAD, first guess at the structure, which DFT may not use (12 atoms): 18 s on 4 vCPUs (Intel Xeon).", "r²SCAN single point, 3 runs (12 atoms): from 10 s (30 k-points) to 30 s (180 k-points) on 4 vCPUs (Intel Xeon), summing to 61 s.", "r²SCAN relaxation (12 atoms, 45 k-points, 5 steps): 17 s on 4 vCPUs (Intel Xeon).", "r²SCAN single point with band energies (12 atoms, 45 k-points, bands at 98 k-points): 12 s on 16 vCPUs (Intel Xeon).", "r²SCAN single point with band energies, 2 runs (12 atoms, 45 k-points): 10 s (bands at 11 k-points) and 17 s (bands at 41 k-points) on 4 vCPUs (Intel Xeon).", "r²SCAN+SOC single point with band energies (12 atoms, 30 k-points, bands at 11 k-points): 11 s on 16 vCPUs (Intel Xeon).", "Together these used 14 vCPU-minutes."]}}